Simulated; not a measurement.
{"formula": "Sc2Zr3Fe2", "space_group": "C2/m", "property": "lattice thermal conductivity", "of": {"temperature_K": 600}, "method": {"name": "the phonons' Boltzmann equation with three-phonon, four-phonon and isotope scattering but none by electrons or spins, and wave-like tunnelling between branches, on forces from r²SCAN", "program": "The DFT code, phono3py 4.13 and FourPhonon 1.3, with our own scripts for the force constants", "known_error": "In our test on six metals, against the lattice's part in published calculations that have the electrons' scattering, three came within 15% and three were about 2 to 4 times too high, and four carbides and nitrides that we checked for their high values were 4 to 9 times too high."}, "notes": ["The crystal is taken as perfectly ordered, and any mixing of its elements on one kind of site, as in a solid solution, would usually lower the conductivity, and greatly if their masses differ widely.", "The conductivity is a mean over directions, for the perfect lattice as it is at 0 K, whether or not that survives to this temperature.", "The force constants were fitted to the forces in 206 randomly displaced supercells, without the long-range forces of Born charges, which need a gap.", "The forces are those of its antiferromagnetic order at 0 K. Heat that the spins carry is left out, and so is their scattering of phonons.", "In r²SCAN the crystal has no gap, or one of under 0.1 eV. Heat that electrons carry, which is most of a good metal's, is left out, and so is their scattering of phonons. In our test, InAs, InSb and black phosphorus, whose calculated gaps are under 0.1 eV, came within 13% of their measured conductivities. Cu, TiC and θ-TaN came within 15% of the lattice's part in published calculations that have that scattering, but W was 4 times as high. Al was about 2 to 3.5 times as high as published even without it.", "The strongest bonds set the cubic forces' share, which says little of a loosely held atom.", "The carriers' medians are weighted by the heat that each mode carries, and that of the free path needn't be the product of the other two. These medians follow whichever modes still carry the heat, so more scattering can raise them.", "Branches are counted from the lowest at each wavevector.", "The phonons' mesh has 1,330 wavevectors, and a listed mode's share of the heat is that of all its equivalent wavevectors together. The modes nearest Γ also stand for the longer waves that the mesh misses, so their shares, and those of the lowest frequencies, depend on the mesh.", "Tunnelling between branches is in the conductivity, and is left out of the shares of the heat and of the medians. Tunnelling isn't calculated again for any figure in grains, with one isotope or without four-phonon scattering.", "The grains' walls are taken to scatter every phonon.", "The heat capacity and the diffusivity too are the vibrations' alone.", "The supercells' electrons are smeared by 0.2 eV, which weakens any anomaly that comes from the Fermi surface.", "Wavevectors q are in the reciprocal axes of the conventional cell.", "The remaining notes are on the crystal's structure and ground state.", "r²SCAN puts the magnetic metals Cr, Fe and Co too low in energy beside many of their compounds, so one that has been made can seem unstable, most of all where that element is among its competing phases.", "r²SCAN can give a metal moments that are too large, or that the real one lacks, and can choose the wrong order."], "values": {"conductivity_W_per_m_K": 2.9, "conductivity_by_axis_W_per_m_K": {"a": 2.4, "b": 3.4, "c": 2.7}, "isotopically_pure_conductivity_W_per_m_K": 2.9, "conductivity_in_100_nm_grains_W_per_m_K": 2.4, "lattice_thermal_diffusivity_mm2_per_s": 1.4, "isochoric_heat_capacity_MJ_per_m3_K": 2.06, "heat_carriers": {"median_free_path_nm": 6.9, "median_speed_km_per_s": 2.1, "median_lifetime_ps": 3.3, "percent_of_heat_capacity_that_carries_half_the_heat": 3.6}, "frequency_below_which_heat_is_carried_cm-1": {"50%": 71, "90%": 158}, "percent_of_heat_by_frequency_cm-1": {"0 to 20": 6, "20 to 40": 18, "40 to 60": 20, "60 to 80": 12, "80 to 100": 10, "100 to 120": 9, "120 to 140": 9, "140 to 160": 8, "160 to 180": 5, "over 180": 4}, "percent_of_heat_by_branch": {"1": 17, "2": 20, "3": 22, "4": 6, "5": 6, "6": 4, "7 to 21": 25}, "modes_that_carry_the_most_heat": [{"branch": 3, "at": "q = (0, 1/19, 0)", "equivalent_wavevectors": 2, "frequency_cm-1": 25, "speed_km_per_s": 4.8, "lifetime_ps": 32, "percent_of_heat": 1.9}, {"branch": 3, "at": "q = (1/5, 1/19, −1/7)", "equivalent_wavevectors": 4, "frequency_cm-1": 43, "speed_km_per_s": 4.7, "lifetime_ps": 14, "percent_of_heat": 1.6}, {"branch": 3, "at": "q = (1/5, 1/19, 0)", "equivalent_wavevectors": 4, "frequency_cm-1": 41, "speed_km_per_s": 4.7, "lifetime_ps": 13, "percent_of_heat": 1.5}, {"branch": 3, "at": "q = (1/5, 0, −1/7)", "equivalent_wavevectors": 2, "frequency_cm-1": 33, "speed_km_per_s": 4.7, "lifetime_ps": 20, "percent_of_heat": 1.5}, {"branch": 3, "at": "q = (0, 0, 1/7)", "equivalent_wavevectors": 2, "frequency_cm-1": 30, "speed_km_per_s": 4.6, "lifetime_ps": 20, "percent_of_heat": 1.4}, {"branch": 3, "at": "q = (1/5, 0, 0)", "equivalent_wavevectors": 2, "frequency_cm-1": 30, "speed_km_per_s": 4.3, "lifetime_ps": 21, "percent_of_heat": 1.3}, {"branch": 3, "at": "q = (0, 1/19, 1/7)", "equivalent_wavevectors": 4, "frequency_cm-1": 41, "speed_km_per_s": 4.7, "lifetime_ps": 12, "percent_of_heat": 1.3}, {"branch": 2, "at": "q = (0, 1/19, 0)", "equivalent_wavevectors": 2, "frequency_cm-1": 15, "speed_km_per_s": 3.0, "lifetime_ps": 40, "percent_of_heat": 0.9}], "heat_capacity_weighted_anharmonic_linewidth_percent_of_frequency": 1.8, "cubic_forces_at_classical_thermal_displacements_percent_of_harmonic": 21, "four_phonon_percent_of_heat_carrying_phonons_scattering": 5, "tunnelling_percent_of_conductivity": 7}, "structure": {"cell": {"a": 11.112, "b": 3.378, "c": 8.289, "beta": 116.66}, "sites": [["Sc", "4i", 0.3424, 0, 0.1877], ["Zr", "2a", 0, 0, 0], ["Zr", "4i", 0.1162, 0, 0.4363], ["Fe", "4i", 0.3253, 0, 0.7609]], "relaxed_in": "r²SCAN", "starting_structure": "a calculated one from the Alexandria database"}, "ground_state": {"method": "r²SCAN", "program": "dft", "energy_above_hull_meV_per_atom": 109, "magnetic_order": "antiferromagnetic"}, "notes_on_the_results": {"notes": ["The conductivity would be 5% higher without four-phonon scattering, and 1% lower in the relaxation-time approximation.", "Our own correction for the longest sound waves, which phono3py's mesh samples poorly, gives 8% of the conductivity.", "A separate calculation of its harmonic spectrum, by frozen waves, found no imaginary mode at its own wavevectors."]}, "run_times": {"this_property": ["Drawing of randomly displaced supercells: 2 s on 4 vCPUs (AMD EPYC).", "r²SCAN single point, 209 runs (spin-polarised): from 70 s (21 atoms, 45 k-points) to 17 min (35 atoms, 48 k-points) on 16 vCPUs, summing to 15 h.", "r²SCAN single point (35 atoms, 32 k-points, spin-polarised): 12 min on 32 vCPUs (AMD EPYC).", "r²SCAN single point, with its SCF unconverged (35 atoms, 32 k-points, spin-polarised): 15 min on 16 vCPUs (Intel Xeon).", "phono3py and FourPhonon, phonon Boltzmann transport with three-phonon scattering and randomly sampled four-phonon processes, after a fit of force constants to given forces (7 atoms, 1,330 three-phonon q-points): 6.4 min on 16 vCPUs (AMD EPYC).", "Together these used 249 vCPU-hours."]}}